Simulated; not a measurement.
{"formula": "Mg3Zn6Ga5", "space_group": "Pmmn", "property": "orbital make-up of the electronic states", "method": {"name": "r²SCAN, with Löwdin's projections of the states", "program": "our DFT code", "known_error": "In our tests on 61 crystals, our DFT code and VASP agreed within 0.05 eV on a centre and 1 point on a share nine times in ten, but another choice of orbitals often changes a share by 10 to 60% of itself, and typically moves a centre by 0.1 eV, or by 0.3 for an early metal's d and 0.7 for a metal's p."}, "notes": ["Our DFT code projects the states on free atoms' orbitals, made orthogonal by Löwdin's method, and our own script averages over energy, so counts and shares are approximate.", "A shell's centre is the mean energy of the middle 80% of its filled states, over all its element's atoms, and its marks are the means around their 10% and 90% points. Its count includes its share of the bonds, so a formally empty shell has one too.", "In our tests against measurement (in arXiv:1505.05245 and arXiv:2007.11150), r²SCAN put the d states of Zn and Cd 1.6 to 3.2 eV too high.", "Energies are from the Fermi level, and states are counted down to −17 eV. A shell may have gaps between its marks, so its centre is a mean and needn't be a level. Weight in a distant band can pull a mark far out, and the centre too.", "Densities of states are of both spins, and are converged to about 5%, except beside narrow peaks and in dips. Those at the Fermi level are averaged over about 0.1 eV, so beside a steep edge they take in its tail."], "caution": "Some of these results are doubtful; see the notes after them.", "structure": {"origin_choice": 2, "cell": {"a": 4.112, "b": 12.555, "c": 9.191}, "sites": [["Mg", "2a", 0.25, 0.25, 0.2182], ["Mg", "4e", 0.25, 0.5719, 0.2364], ["Zn", "2b", 0.25, 0.75, 0.0223], ["Zn", "2b", 0.25, 0.75, 0.5703], ["Zn", "4e", 0.25, 0.0871, 0.9966], ["Zn", "4e", 0.25, 0.552, 0.5629], ["Ga", "2a", 0.25, 0.25, 0.804], ["Ga", "4e", 0.25, 0.1481, 0.5564], ["Ga", "4e", 0.25, 0.5885, 0.8342]], "relaxed_in": "r²SCAN", "starting_structure": "a calculated one from the Alexandria database"}, "values": {"filled_shells": {"Zn 3d": {"electrons_per_atom": 10.0, "centre_eV": -8.05, "lower_mark_eV": -8.5, "upper_mark_eV": -7.7}, "Ga 4s": {"electrons_per_atom": 1.5, "centre_eV": -6.84, "lower_mark_eV": -10.1, "upper_mark_eV": -2.2}, "Ga 4p": {"electrons_per_atom": 3.3, "centre_eV": -3.55, "lower_mark_eV": -8.0, "upper_mark_eV": -0.8}}, "states_at_the_fermi_level_per_eV_per_atom": 0.21, "mean_states_per_eV_per_atom_in_ranges_from_the_fermi_level": {"−1.5 to 0 eV": 0.26, "−0.3 to 0 eV": 0.2, "0 to 0.3 eV": 0.25, "0 to 1.5 eV": 0.31}, "shares_at_the_fermi_level_percent": {"Ga 4p": 47, "Ga 4s": 8, "Zn 3d": 2, "the rest": 43}, "states_at_the_fermi_level_per_eV_per_atom_of_its_element": {"Zn 3d": 0.009, "Ga 4s": 0.05, "Ga 4p": 0.28}}, "ground_state": {"method": "r²SCAN", "program": "our DFT code", "energy_above_hull_meV_per_atom": 41, "magnetic_order": "none"}, "notes_on_the_results": {"notes": ["Within 1.5 eV of the Fermi level the density of states, per eV and atom and averaged over about 0.1 eV, is highest (0.35) at +0.85 eV. Within 1.5 eV of the Fermi level it is lowest (0.20) at −0.10 eV.", "The rest of the states lies in shells that aren't named, such as most elements' outer s, or in no orbital, as between the atoms. At the Fermi level it is so large that the named shells are a poor description. Most metals' empty p shells aren't projected on, so their neighbours' counts and shares take in part of that weight."]}, "run_times": {"this_property": ["Our DFT code, r²SCAN single point with density of states (28 atoms, 108 k-points, 672-point k-mesh for the density of states): 2.4 min on 16 vCPUs (Intel Xeon)."]}}